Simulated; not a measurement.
{"formula": "Sr2Pt4Ga3Ge", "space_group": "P-4m2", "property": "electric field gradients and quadrupole couplings", "method": {"name": "r²SCAN", "program": "dft", "known_error": "These runs use's own PAW data, which differ from the ground state's."}, "notes": ["The gradients are for atoms at rest. Vzz is the tensor's principal value of largest size. A coupling is the size of eQVzz/h, for the isotope's tabulated quadrupole moment Q (Stone, IAEA, INDC(NDS)-0833, 2021). A site's number counts its element's sites in the structure's order.", "Spin–orbit coupling is left out, which can move the gradients at and beside Pt. In our tests it moved some heavy elements' by next to nothing, and Bi's in Bi₂Se₃ by over half."], "caution": "Some of these results are doubtful; see the notes after them.", "values": {"sites": {"Sr": {"Vzz_1e21_V_per_m2": 0.87, "asymmetry": 0.47, "isotope": "87Sr", "quadrupole_coupling_size_MHz": 6.39, "highest_NQR_line_MHz": 1.05}, "Pt1": {"Vzz_1e21_V_per_m2": 21.6, "asymmetry": 0.0, "Vzz_axis": "along c"}, "Pt2": {"Vzz_1e21_V_per_m2": 21.5, "asymmetry": 0.0, "Vzz_axis": "along c"}, "Pt3": {"Vzz_1e21_V_per_m2": 10.6, "asymmetry": 0.1, "Vzz_axis": "at right angles to c"}, "Ga1": {"Vzz_1e21_V_per_m2": -0.7, "asymmetry": 0.0, "isotope": "69Ga", "quadrupole_coupling_size_MHz": 2.89, "highest_NQR_line_MHz": 1.44}, "Ga2": {"Vzz_1e21_V_per_m2": -3.74, "asymmetry": 0.04, "isotope": "69Ga", "quadrupole_coupling_size_MHz": 15.4, "highest_NQR_line_MHz": 7.72}, "Ge": {"Vzz_1e21_V_per_m2": -4.45, "asymmetry": 0.0, "isotope": "73Ge", "quadrupole_coupling_size_MHz": 21.1, "highest_NQR_line_MHz": 3.51}}}, "structure": {"cell": {"a": 4.45, "c": 9.978}, "sites": [["Sr", "2g", 0, 0.5, 0.248], ["Pt", "1a", 0, 0, 0], ["Pt", "1b", 0.5, 0.5, 0], ["Pt", "2g", 0, 0.5, 0.6239], ["Ga", "1c", 0.5, 0.5, 0.5], ["Ga", "2g", 0, 0.5, 0.8767], ["Ge", "1d", 0, 0, 0.5]], "relaxed_in": "r²SCAN", "starting_structure": "a calculated one from the Alexandria database"}, "ground_state": {"method": "r²SCAN", "program": "dft", "energy_above_hull_meV_per_atom": 4, "magnetic_order": "none"}, "notes_on_the_results": {"notes": ["By Löwdin's projections in the DFT code, Pt1's d orbitals hold 9.07 electrons, and dxy + dx²−y² − (dxz + dyz)/2 − dz² is −0.10, with z along the axis of Vzz; Pt2's d orbitals hold 9.07 electrons, and dxy + dx²−y² − (dxz + dyz)/2 − dz² is −0.09, with z along the axis of Vzz; Pt3's d orbitals hold 9.00 electrons, and dxy + dx²−y² − (dxz + dyz)/2 − dz² is +0.01, with z along the axis of Vzz. These counts move charge from anions to cations, so they compare only between sites with like neighbours, and to about 0.03 electron. A positive imbalance makes Vzz more positive, but uneven p orbitals, which aren't counted, often outweigh it.", "The gradient at Pt1, Pt2 and Pt3 is what is left of large parts that cancel.", "At Sr, Ga1, Ga2 and Ge, a coarser mesh of k-points may change the gradient by up to a quarter, or by 0.04 × 10²¹ V/m² where it is small.", "We haven't compared a gradient at Pt1, Pt2 and Pt3 with measurement, so the known error doesn't cover it."]}, "run_times": {"this_property": ["r²SCAN single point with electric field gradients (10 atoms, 1,944 k-points): 1.8 min on 4 vCPUs (Intel Xeon).", "r²SCAN single point with electric field gradients on a coarser k-mesh as a check (10 atoms, 968 k-points): 1.7 min on 4 vCPUs (Intel Xeon).", "r²SCAN single point (10 atoms, 432 k-points): 45 s on 4 vCPUs (AMD EPYC).", "Together these used 17 vCPU-minutes."]}}